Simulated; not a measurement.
{"formula": "BaLa2O4", "space_group": "Fd-3m", "property": "lattice thermal conductivity", "of": {"temperature_K": 600}, "method": {"name": "the phonons' Boltzmann equation with three-phonon, four-phonon and isotope scattering, and wave-like tunnelling between branches, on forces from r²SCAN", "program": "The DFT code, phono3py 4.13 and FourPhonon 1.3, with our own scripts for the force constants", "known_error": "In our test of r²SCAN near 300 K on 7 crystals with such strongly damped phonons, it was typically a factor of 1.4 from the measured value, and mostly too low."}, "notes": ["The crystal is taken as perfectly ordered, and any mixing of its elements on one kind of site, as in a solid solution, would usually lower the conductivity, and greatly if their masses differ widely.", "The conductivity is a mean over directions, for the perfect lattice as it is at 0 K, whether or not that survives to this temperature.", "The force constants were fitted to the forces in 44 randomly displaced supercells, with Born charges found by perturbation theory with r²SCAN.", "The strongest bonds set the cubic forces' share, which says little of a loosely held atom.", "The carriers' medians are weighted by the heat that each mode carries, and that of the free path needn't be the product of the other two. These medians follow whichever modes still carry the heat, so more scattering can raise them.", "Branches are counted from the lowest at each wavevector.", "The phonons' mesh has 729 wavevectors, and a listed mode's share of the heat is that of all its equivalent wavevectors together. The modes nearest Γ also stand for the longer waves that the mesh misses, so their shares, and those of the lowest frequencies, depend on the mesh.", "Tunnelling between branches is in the conductivity, and is left out of the shares of the heat and of the medians.", "The grains' walls are taken to scatter every phonon.", "Wavevectors q are in the reciprocal axes of the conventional cell.", "The remaining notes are on the crystal's structure and ground state.", "The gap in r²SCAN is typically 20 to 30% too narrow, by our tests."], "caution": "Some of these results are doubtful; see the notes after them.", "structure": {"origin_choice": 2, "cell": {"a": 10.492}, "sites": [["Ba", "8a", 0.125, 0.125, 0.125], ["La", "16d", 0.5, 0.5, 0.5], ["O", "32e", 0.2679, 0.2679, 0.2679]], "relaxed_in": "r²SCAN", "starting_structure": "a calculated one from the Materials Project"}, "values": {"conductivity_W_per_m_K": 3.5, "isotopically_pure_conductivity_W_per_m_K": 3.5, "conductivity_in_100_nm_grains_W_per_m_K": 2.4, "frequency_below_which_heat_is_carried_in_100_nm_grains_cm-1": {"50%": 50, "90%": 129}, "percent_of_heat_by_the_lowest_three_branches_in_100_nm_grains": 69, "lattice_thermal_diffusivity_mm2_per_s": 1.8, "isochoric_heat_capacity_MJ_per_m3_K": 1.94, "heat_carriers": {"median_free_path_nm": 45, "median_speed_km_per_s": 2.2, "median_lifetime_ps": 15, "percent_of_heat_capacity_that_carries_half_the_heat": 0.75}, "frequency_below_which_heat_is_carried_cm-1": {"50%": 38, "90%": 109}, "percent_of_heat_by_frequency_cm-1": {"0 to 20": 18, "20 to 40": 34, "40 to 60": 22, "60 to 80": 10, "80 to 100": 4, "100 to 120": 5, "120 to 140": 3, "over 140": 5}, "percent_of_heat_by_branch": {"1": 28, "2": 30, "3": 22, "4": 2, "5": 3, "6": 1, "7 to 42": 14}, "modes_that_carry_the_most_heat": [{"branch": 3, "at": "q = (1/9, 1/9, 1/9)", "equivalent_wavevectors": 8, "frequency_cm-1": 31, "speed_km_per_s": 5.0, "lifetime_ps": 35, "percent_of_heat": 8.1}, {"branch": 1, "at": "q = (1/9, 1/9, 1/9)", "equivalent_wavevectors": 8, "frequency_cm-1": 13, "speed_km_per_s": 2.0, "lifetime_ps": 130, "percent_of_heat": 5.0}, {"branch": 2, "at": "q = (1/9, 1/9, 1/9)", "equivalent_wavevectors": 8, "frequency_cm-1": 13, "speed_km_per_s": 2.0, "lifetime_ps": 130, "percent_of_heat": 5.0}, {"branch": 3, "at": "q = (2/9, 0, 0)", "equivalent_wavevectors": 6, "frequency_cm-1": 33, "speed_km_per_s": 4.6, "lifetime_ps": 31, "percent_of_heat": 4.2}, {"branch": 1, "at": "q = (1/3, 1/9, 1/9)", "equivalent_wavevectors": 24, "frequency_cm-1": 27, "speed_km_per_s": 2.5, "lifetime_ps": 31, "percent_of_heat": 4.0}, {"branch": 3, "at": "q = (1/3, 1/9, 1/9)", "equivalent_wavevectors": 24, "frequency_cm-1": 56, "speed_km_per_s": 4.3, "lifetime_ps": 10, "percent_of_heat": 3.9}, {"branch": 2, "at": "q = (1/3, 1/9, 1/9)", "equivalent_wavevectors": 24, "frequency_cm-1": 28, "speed_km_per_s": 2.2, "lifetime_ps": 31, "percent_of_heat": 3.1}, {"branch": 2, "at": "q = (2/9, 0, 0)", "equivalent_wavevectors": 6, "frequency_cm-1": 18, "speed_km_per_s": 2.5, "lifetime_ps": 68, "percent_of_heat": 2.8}], "heat_capacity_weighted_anharmonic_linewidth_percent_of_frequency": 6.6, "cubic_forces_at_classical_thermal_displacements_percent_of_harmonic": 23, "four_phonon_percent_of_heat_carrying_phonons_scattering": 8, "tunnelling_percent_of_conductivity": 13}, "ground_state": {"method": "r²SCAN", "program": "dft", "energy_above_hull_meV_per_atom": 22, "magnetic_order": "none"}, "notes_on_the_results": {"notes": ["The conductivity would be 7% higher without four-phonon scattering, and 1% lower in the relaxation-time approximation.", "Our own correction for the longest sound waves, which phono3py's mesh samples poorly, gives 12% of the conductivity.", "Tunnelling isn't calculated again for the mean values without four-phonon scattering, with one isotope of each element and in grains, but is held at 0.44 W/(m K).", "By the fitted force constants, the lowest optical mode at Γ is 68 cm⁻¹, with 95% of its kinetic energy on La; and the lowest mode of the waves that double the cell, at L, is 46 cm⁻¹, moving the atoms mostly across the wavevector, with 66% of its kinetic energy on La, 21% on Ba and 13% on O.", "At 600 K its phonons are strongly damped. Heat then also shifts their frequencies, which is left out, and can change the value by a third or more.", "A separate calculation of its harmonic spectrum, by frozen waves, found no imaginary mode at its own wavevectors.", "The remaining notes are on the crystal's structure and ground state.", "The crystal lies 22 meV per atom above another structure of this formula, one from the Materials Project in space group Pnma."]}, "run_times": {"this_property": ["Drawing of randomly displaced supercells: 1 s on 4 vCPUs (AMD EPYC).", "r²SCAN single point, 32 runs: from 19 s (42 atoms, 4 k-points) to 33 s (70 atoms, 2 k-points) on 4 vCPUs (AMD EPYC), summing to 13 min.", "r²SCAN single point, 16 runs: from 9 s (42 atoms, 9 k-points) to 27 s (70 atoms, 2×2×2 k-mesh) on 16 vCPUs (AMD EPYC), summing to 4.1 min.", "r²SCAN DFPT permittivity and Born charges with their ground state (14 atoms, 3×3×3 k-mesh, further k-points of its own for the field's response): 31 s on 4 vCPUs (AMD EPYC).", "phono3py and FourPhonon, phonon Boltzmann transport with three-phonon scattering and randomly sampled four-phonon processes, after a fit of force constants to given forces (14 atoms, 729 three-phonon q-points): 1.8 min on 16 vCPUs (AMD EPYC).", "Together these used 2.5 vCPU-hours."]}}